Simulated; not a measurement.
{"formula": "TiV3(PO4)6", "space_group": "R3", "property": "magnetic ground state among collinear orders", "method": {"name": "r²SCAN+U (U = 1.4 eV on Ti and 1 eV on V)", "program": "dft", "known_error": "On oxides and halides with a U in our tests, it told rightly whether a magnet has a net moment or is an antiferromagnet in 158 of 184, missed measured ordered moments by 0.3 μB on average, and gave an order to 10 of 11 that really have none. Its competing phases and elements may have used one too. Put on one zero, their energies agreed within 0.13 meV per atom in nine of ten, but about one magnetic run in fifty ended in another state."}, "notes": ["The moments are spins alone, and a site's is that within a sphere whose radius is about 0.4 of its atom's shortest bond.", "A label such as V2 counts that element's sites, in the structure's order.", "A U can give moments to a compound with one d electron that really has none, as it does the metal SrVO₃, and VO₂, whose ions really pair."], "caution": "Some of these results are doubtful; see the notes after them.", "values": {"magnetic_order": "ferromagnetic", "kind_of_order_is_decided_in_this_method": false, "net_moment_μB_per_formula_unit": 1.0, "magnetisation_T": 0.027, "site_moments_μB": {"V2": 0.03, "V3": 0.81}, "list_of_orders": [{"order": "parallel spins", "energy_meV_per_magnetic_atom": 0}, {"order": "spins opposed in 2/3 of the V3–V3 pairs at 8.38 Å and 1/3 at 8.63 Å", "energy_meV_per_magnetic_atom": 0.3}, {"order": "spins opposed in 2/3 of the V3–V3 pairs at 8.38 Å and 2/3 at 8.63 Å", "energy_meV_per_magnetic_atom": 0.4}, {"order": "spins opposed in none of the V3–V3 pairs at 8.38 Å and all at 8.63 Å", "energy_meV_per_magnetic_atom": 0.6}]}, "structure": {"cell": {"a": 8.379, "c": 21.439}, "sites": [["Ti", "3a", 0, 0, 0.0004], ["V", "3a", 0, 0, 0.2209], ["V", "3a", 0, 0, 0.4986], ["V", "3a", 0, 0, 0.7181], ["P", "9b", 0.0024, 0.2827, 0.1097], ["P", "9b", 0.0576, 0.673, 0.277], ["O", "9b", -0.0018, 0.8183, 0.5503], ["O", "9b", 0.0604, 0.2107, 0.0544], ["O", "9b", 0.0589, 0.2103, 0.7681], ["O", "9b", 0.0035, 0.8235, 0.2692], ["O", "9b", 0.153, 0.4875, 0.1179], ["O", "9b", 0.1791, 0.7286, 0.6181], ["O", "9b", 0.1541, 0.4816, 0.8363], ["O", "9b", 0.1841, 0.7283, 0.3334]], "relaxed_in": "r²SCAN+U (U = 1.4 eV on Ti and 1 eV on V)", "starting_structure": "a calculated one from the Materials Project"}, "ground_state": {"method": "r²SCAN+U", "program": "dft", "energy_above_hull_meV_per_atom": 29}, "notes_on_the_results": {"notes": ["By their coarse meshes of k-points, the list's energies can be several meV off.", "The magnetic order is undecided, since the lowest states are too close to rank with confidence. One of them has opposed spins and no net moment, and the values are for another. The spins lie 8.4 Å or more apart and hardly couple, so they would be paramagnetic at all but the lowest temperatures.", "This is the lowest state found from five collinear starts. The list's distances and energies, per magnetic atom, are from rougher runs with fewer k-points, on the structure relaxed from parallel spins. With the full k-points, and relaxed only where that promised a gain, the best other state lies 0.3 meV per magnetic atom higher. The list leaves out the state without moments, which lies at +645. The atoms that count as magnetic here are 1/3 of the V.", "The electrons with a U may settle in several states, and this is the lowest that a search found in this cell."]}}